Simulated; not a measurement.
{"formula": "CaHPO4", "space_group": "P1", "property": "Bader charges", "method": {"name": "r²SCAN, with Bader's analysis of the density", "program": "our DFT code", "known_error": "In our tests on over 100 crystals, our DFT code's and VASP's mean charges of an element differed by 0.01 e in the median, and by about 0.3 e at most, in perchlorates, where our DFT code's match a calculation with all the electrons."}, "notes": ["Sites are numbered by element in the order of the structure's list, and are given only where an element's atoms differ by 0.05 e or more.", "A Bader charge is not an oxidation state: in a salt it's usually smaller, and in an alloy it also counts how the atoms share the space.", "Our own script averages the atoms' charges, and gives any maximum of the density on a bond between two like atoms of a non-metal or metalloid to those atoms.", "The remaining notes are on the crystal's structure and ground state.", "The gap in r²SCAN is typically 20 to 30% too narrow, by our tests."], "caution": "The crystal's structure or ground state is in some doubt; see the notes after the results.", "structure": {"cell": {"a": 6.63, "b": 6.913, "c": 7.003, "alpha": 75.92, "beta": 83.64, "gamma": 88.43}, "sites": [["Ca", "1a", 0, 0, 0], ["Ca", "1a", 0.1229, 0.4108, 0.5453], ["Ca", "1a", 0.395, 0.8995, 0.6055], ["Ca", "1a", 0.7236, 0.5485, 0.939], ["H", "1a", 0.3056, 0.2559, 0.218], ["H", "1a", 0.5622, 0.7005, 0.2961], ["H", "1a", 0.6759, 0.2366, 0.8138], ["H", "1a", 0.8261, 0.1736, 0.3173], ["P", "1a", 0.1833, 0.5012, 0.986], ["P", "1a", 0.5034, 0.9983, 0.0608], ["P", "1a", 0.6124, 0.4059, 0.4768], ["P", "1a", 0.9389, 0.9171, 0.5476], ["O", "1a", 0.0389, 0.6697, 0.0111], ["O", "1a", 0.0494, 0.0586, 0.6408], ["O", "1a", 0.0682, 0.3559, 0.9012], ["O", "1a", 0.0823, 0.7486, 0.5205], ["O", "1a", 0.2293, 0.3877, 0.2053], ["O", "1a", 0.3497, 0.9857, 0.9214], ["O", "1a", 0.3826, 0.5702, 0.8622], ["O", "1a", 0.4075, 0.0442, 0.252], ["O", "1a", 0.444, 0.2551, 0.5583], ["O", "1a", 0.5018, 0.6173, 0.4319], ["O", "1a", 0.6444, 0.816, 0.1], ["O", "1a", 0.6621, 0.177, 0.9615], ["O", "1a", 0.7299, 0.3813, 0.2838], ["O", "1a", 0.7374, 0.8486, 0.6676], ["O", "1a", 0.7601, 0.4045, 0.6313], ["O", "1a", 0.8982, 0.0382, 0.3293]], "relaxed_in": "r²SCAN", "starting_structure": "a calculated one from the Materials Project"}, "values": {"mean_charges_e": {"Ca": 1.68, "H": 0.66, "P": 3.87, "O": -1.55}, "charges_of_unlike_sites_e": {"O1": -1.58, "O2": -1.58, "O3": -1.58, "O4": -1.58, "O5": -1.5, "O6": -1.57, "O7": -1.58, "O8": -1.56, "O9": -1.57, "O10": -1.5, "O11": -1.55, "O12": -1.49, "O13": -1.55, "O14": -1.58, "O15": -1.56, "O16": -1.5}, "mean_basin_volumes_Å3": {"Ca": 12.0, "H": 1.2, "P": 2.8, "O": 15.3}}, "ground_state": {"method": "r²SCAN", "program": "our DFT code", "energy_above_hull_meV_per_atom": 0, "magnetic_order": "none"}, "notes_on_the_results": {"notes": ["The remaining notes are on the crystal's structure and ground state.", "Learned potentials relaxed some other structures of this formula and put them higher, and DFT didn't calculate them, so one may still be lower."]}, "run_times": {"this_property": ["Our DFT code, r²SCAN single point with Bader charges (28 atoms, 140 k-points): 34 s on 16 vCPUs (AMD EPYC)."]}}